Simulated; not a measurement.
{"film": "amorphous In–Ga–Zn oxide (In:Ga:Zn = 4:1:1)", "defect": "one H in an oxygen vacancy", "method": "Plane-wave PAW DFT in VASP 6.6.1, with the potentials In_d, Ga_d_GW, Zn, O and H, at 450 eV, in a periodic amorphous cell of about 72 metal atoms, made self-consistent at the one k-point (¼, ¼, ¼). Each run begins with a rough one in PBEsol, which in a charged cell gives a BRMIX warning, as it starts from neutral atoms. Every run is a single point at a structure that r²SCAN relaxed in our DFT code, in a cell that a learned potential had quenched. A defect's structure is a minimum from a search about one site. It needn't be the lowest there, nor its charge the stable one. The cell has one defect for about 100 O, and a uniform background cancels any charge. Its O are matched to the perfect film's by the least movement, which also names any vacant site, and a distance from the defect is from the nearest of that site and its H. r²SCAN and LAK are meta-GGAs, and HSE06 is a screened hybrid. A shift is a core electron's binding energy, as XPS sees it, less its element's mean in the perfect cell. An initial-state shift has no hole, and is that of the depth of r²SCAN's 1s level, for the metals too. A shift with the hole comes from the cost in total energy of taking an electron from one atom's O 1s, In 3d, Ga 2p or Zn 2p shell and out of the cell, while the valence electrons relax, without spin, and the atoms and the other core electrons are held. That cost less the 1s level's depth is set against its mean over eight O, or two atoms of that metal, drawn at random from the perfect cell, and the difference is added to the initial-state shift. A defect's cell is aligned with the perfect one on the levels of the half of the atoms that lie furthest from the defect. The atoms described are any hydroxyl's O, the nearest metal to any H on metal and, where electrons are trapped, the nearby metal or pair of metals whose spheres gain most s electrons in r²SCAN. Beside an H, those must also match the metals that hold the electrons in our DFT code. If that leaves no O or no metal, the most changed one is added, which is that within 4 Å whose 1s level the defect moves most, up or down. In, Ga and Zn count as bonded to O within 2.65, 2.35 and 2.5 Å, and to H within 2.45, 2.2 and 2.25, and H to O within 1.3.", "film's_making": "The film is modelled by 7 cubic, periodic and stoichiometric cells of 174 atoms, with no surface and no hydrogen of their own. A learned potential cooled each from a melt, at 10 K/ps from 1,900 to 700 K, at no pressure. 1 more of this film's cells was dropped for beginning to crystallise. r²SCAN relaxed the cells to zero pressure, though a cube keeps a shear stress of about 1 GPa, and aged them: it put a vacancy (neutral, and +2) or a proton at each O, or a hydride beside each metal atom, relaxed, undid that and relaxed again, and kept any form that was over 0.04 eV lower with no O–O or metal–metal bond. A wider search can still find lower ones. A sputtered or ALD film isn't made so, and its structure may differ.", "known_errors": "An initial-state shift can have the wrong sign beside a defect: in our first 450 or so defects, r²SCAN's hole added 0.4 to 1.0 eV at a hydroxyl, and took 0.3 to 1.0 eV from a metal with trapped electrons, 0.2 ± 0.1 from a hydride's metal and 0.1 ± 0.2 from an O beside a vacancy. Beside a charged defect that was alone, with no free carriers, the shifts would be roughly 0.2 eV higher for each positive charge and lower for each negative one, which can be 100% of them, and that isn't added. The few drawn atoms leave the zero of the shifts with a hole unsure by about 0.04 eV, or 8% of a shift of 0.5 eV. In five defects' cells, a cutoff of 600 eV or four k-points moved r²SCAN's shifts by at most 0.01 eV, or 2% of their mean size. Between gases, such shifts were within about 5% of those of PySCF with all electrons, though each metal had only two or three gases. No larger cell was tried, and no second code has repeated a film.", "lab_check": "Against hydroxyls' measured O 1s shifts in eight crystalline hydroxides and oxyhydroxides, r²SCAN's were 14% (0.16 eV) off on average, mostly too small, which passes our bar of 25%. LAK's and HSE06's were 12% off. In amorphous InGaZnO₄, ZnGa₂O₄ and ZnAl₂O₄, seven separations of O 1s from a metal's line, less the same in that metal's own oxide, were 92% (0.23 eV) off in r²SCAN, which misses that bar, though the sources themselves scatter by 0.1 to 0.3 eV. The shifts of metal–metal bonds in GaSe and InSe had the right sign and were 33% too small, but are too few for a test. No shift at a vacancy or a hydride was checked.", "series": "XPS shifts: single H atoms in oxygen vacancies in amorphous In–Ga–Zn oxide (In:Ga:Zn = 4:1:1)", "cell": {"name": "cell 1, site 140", "atoms_with_no_defect": "In48 Ga12 Zn12 O102", "side_Å": 13.16, "film's_density_g/cm³": 6.37}, "charge": "−1", "hydrogen_is": "H on metal", "metals_about_the_vacant_site_in_the_perfect_film": "InGa2", "atoms_within_4_Å_of_the_defect_or_described_below,_by_their_numbers_in_this_cell,_xyz_in_Å": "the vacant site: -2.89 -2.09 2.20; H 173: 0.00 0.00 0.00; Zn 66: -3.99 -3.04 3.09; Ga 50: -1.56 -0.57 -0.62; In 9: -1.50 -1.93 3.29; In 5: 1.01 0.07 1.54; In 40: -2.47 -3.91 0.93; In 15: -4.29 -0.44 1.12; O 114: -2.18 0.20 1.13; O 161: -0.89 0.00 -2.32; O 144: -5.32 -1.69 2.59; O 139: 1.42 -1.67 -1.54; O 115: -1.35 -2.39 -0.28; O 129: -4.51 -4.33 1.66; Ga 48: 0.89 -0.38 -2.68; O 169: 0.82 2.19 1.66; O 97: 1.55 -2.11 1.28; Ga 51: -1.83 2.02 1.12; O 103: 2.99 0.24 0.61; O 88: -1.05 2.89 -0.33; O 111: -0.23 -0.28 3.23; O 91: -1.89 -1.72 5.41; In 33: 0.62 -3.32 -0.33; O 122: -4.18 -3.86 4.82; O 150: -5.47 -1.92 -0.08; O 168: 2.23 0.93 -2.46; O 159: -3.42 -0.44 -0.98; O 127: -0.03 -3.33 4.02; O 131: -4.67 1.07 2.78; In 26: 3.24 -1.73 -0.46; O 165: -0.52 -4.66 0.98; O 108: -3.29 -4.22 -0.98; In 41: -6.51 -3.19 1.27; O 137: -4.65 -0.81 5.48; In 34: 0.72 3.89 0.36", "about_this_form": ["A wider search in r²SCAN has since found a lower form at this site and charge.", "Its H is bonded as at charge +1, and metals nearby trap the two further electrons. Except in Ga-rich films with no In, such forms nearly always lie over their site's form at +1 in HSE06, even with the Fermi level at the conduction edge."], "atoms": [{"line": "O 1s of atom 159", "is": "the most changed O within 4 Å", "neighbours_(and_how_many_O_each_metal_has)": "Ga at 1.90 Å (4 O), In at 2.23 Å (5 O), In at 2.26 Å (6 O), In at 2.28 Å (6 O)", "from_the_defect_Å": 3.59, "in_the_perfect_film": "Ga at 1.85 Å (4 O), In at 2.15 Å (6 O), In at 2.20 Å (5 O), In at 2.54 Å (6 O)", "moved_from_there_Å": 0.37, "initial-state_shift_in_r²SCAN_eV": -0.21, "of_which_the_change_from_the_perfect_film_eV": -0.41, "shift_with_the_hole_eV": {"r²SCAN": -0.25, "LAK": -0.25, "HSE06": -0.25}}, {"line": "Ga 2p of atom 50", "is": "the nearest metal to an H on metal", "neighbours": "O at 1.87, 1.90, 1.92 and 2.01 Å; H at 1.78 Å; nearest metal Ga at 3.13 Å", "from_the_defect_Å": 1.78, "in_the_perfect_film": "O at 1.83, 1.85, 1.85 and 1.86 Å; nearest metal Ga at 3.13 Å", "moved_from_there_Å": 0.22, "initial-state_shift_in_r²SCAN_eV": 0.07, "of_which_the_change_from_the_perfect_film_eV": 0.22, "shift_with_the_hole_eV": {"r²SCAN": -0.09, "LAK": -0.12, "HSE06": -0.08}}, {"line": "In 3d of atom 9", "is": "a metal with a share of the trapped electrons", "neighbours": "O at 2.08, 2.15 and 2.16 Å; nearest metal Zn at 2.74 Å", "from_the_defect_Å": 1.78, "in_the_perfect_film": "O at 2.03, 2.05, 2.08 and 2.08 Å; nearest metal Zn at 3.25 Å", "moved_from_there_Å": 0.32, "s_electrons_gained_in_r²SCAN": 0.12, "initial-state_shift_in_r²SCAN_eV": 0.66, "of_which_the_change_from_the_perfect_film_eV": 0.27, "shift_with_the_hole_eV": {"r²SCAN": 0.05, "LAK": 0.08, "HSE06": 0.07}}], "other_atoms_within_4_Å": {"columns": "the atom (and its neighbours), its distance from the defect in Å, its initial-state shift in r²SCAN, and the change in that from the perfect film, in eV", "rows": ["Zn 66 (3 O, was 4 O) 1.71 0.97 0.75", "In 5 (5 O and 1 H, was 6 O) 1.84 0.14 -0.04", "In 40 (4 O, was 5 O) 2.27 0.88 0.37", "In 15 (6 O) 2.42 0.63 0.04", "O 114 (InGa2) 2.47 0.17 0.03", "O 161 (Ga2Zn) 2.48 0.14 -0.14", "O 144 (In3Zn) 2.49 0.36 0.26", "O 139 (In2Ga) 2.68 -0.55 -0.21", "O 115 (In2GaZn) 2.77 0.04 0.15", "O 129 (In3Zn) 2.82 0.20 0.17", "Ga 48 (4 O) 2.85 -0.14 -0.20", "O 169 (In3, was In3Ga) 2.87 -0.38 -0.13", "O 97 (In4) 2.92 0.10 -0.08", "Ga 51 (4 O, was 5 O) 2.95 0.25 0.13", "O 103 (In4) 3.07 0.32 -0.12", "O 88 (In2Ga) 3.09 -0.10 0.34", "O 111 (In3) 3.25 0.01 -0.14", "O 91 (InZn3) 3.38 0.22 -0.22", "In 33 (6 O) 3.40 -0.12 -0.05", "O 122 (In2Zn2) 3.41 0.47 -0.05", "O 150 (In4) 3.44 0.04 -0.13", "O 168 (In2Ga) 3.44 0.20 -0.21", "O 127 (In2Zn2, was In2Zn) 3.62 0.13 0.09", "O 131 (In3Zn) 3.67 0.53 -0.14", "In 26 (6 O) 3.70 0.08 -0.06", "O 165 (In3) 3.71 0.04 0.10", "O 108 (In3Zn) 3.85 0.07 -0.12", "In 41 (6 O) 3.89 -0.14 0.09", "O 137 (In2Zn) 3.93 -0.44 -0.13", "In 34 (6 O) 3.97 0.14 0.21"]}, "initial-state_shifts_in_r²SCAN_of_the_cell's_101_O": {"mean_change_from_the_perfect_film_of_the_21_within_4_Å_eV": -0.05, "greatest_eV": {"here": 0.7, "at_the_same_sites_in_the_perfect_film": 0.72}, "number_over_+0.8_eV": {"here": 0, "at_the_same_sites_in_the_perfect_film": 0}}, "rough_addition_to_the_shifts_beside_the_defect_if_it_were_alone,_with_no_background_or_free_carriers,_as_a_point_charge_in_the_film's_calculated_static_permittivity_eV": -0.19, "mean_seconds_for_one_hole_on_16_vCPUs,_with_the_last_two_starting_from_r²SCAN's_orbitals": {"the start in PBEsol": 249, "r²SCAN": 427, "LAK": 555, "HSE06": 2809}, "run_times": ["r²SCAN ground state, with core levels and field gradients, in VASP, 2 runs (174 atoms): 475 to 596 s each on 16 vCPUs (AMD EPYC, Intel Xeon).", "single points with a core hole in r²SCAN, then LAK, then HSE06, in VASP, 3 runs (174 atoms): 3,657 to 4,360 s each on 16 vCPUs (AMD EPYC).", "LAK ground state, with core levels and field gradients, in VASP (174 atoms): 961 s on 16 vCPUs (AMD EPYC).", "HSE06 ground state, with core levels and field gradients, in VASP (174 atoms): 2,791 s on 16 vCPUs (Intel Xeon)."]}